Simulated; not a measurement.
{"formula": "Ba2Cu2TeSF2", "space_group": "P4mm", "property": "electronic permittivity and Born charges", "method": {"name": "HSE06 perturbation theory, with the ions held, on the structure from r²SCAN", "program": "dft", "known_error": "In our tests of HSE06 on 19 crystals without moments, the electronic permittivity was typically 2% from the measured one, and at worst 35% too low."}, "notes": ["The indices and the reflectance, at normal incidence, hold well below the gap and above the vibrations, and the polarisability is by Clausius and Mossotti's relation. A single permittivity is a mean over directions, and the single index and the reflectance follow from the mean electronic permittivity. The principal indices are listed lowest first, and the birefringence is their spread.", "Tensors have x along a and y in the plane of a and b, and a Born tensor is that of the atom at its site's listed position, with a row for each direction of the field. An element's sites are numbered in the structure's order.", "The values leave out spin–orbit coupling.", "The remaining notes are on the crystal's structure and ground state.", "r²SCAN puts Cu's and Ag's filled d levels too high, so such a compound's gap is typically 0.6 to 1.1 eV too narrow, and can close."], "caution": "Some of these results are doubtful; see the notes after them.", "values": {"electronic_permittivity": 5.15, "refractive_index": 2.27, "principal_refractive_indices": [2.035, 2.377, 2.377], "birefringence": 0.342, "reflectance_below_the_gap": 0.151, "electronic_polarisability_Å3_per_formula_unit": 23.3, "electronic_permittivity_tensor": [[5.65, 0, 0], [0, 5.65, 0], [0, 0, 4.14]], "born_charges_e": [{"site": "Ba1", "mean": 3.03, "tensor": [[2.75, 0, 0], [0, 2.75, 0], [0, 0, 3.6]]}, {"site": "Ba2", "mean": 2.9, "tensor": [[2.67, 0, 0], [0, 2.67, 0], [0, 0, 3.36]]}, {"site": "Cu", "mean": 0.83, "tensor": [[0.96, 0, 0], [0, 1.22, 0], [0, 0, 0.31]]}, {"site": "Te", "mean": -1.85, "tensor": [[-2.12, 0, 0], [0, -2.12, 0], [0, 0, -1.32]]}, {"site": "S", "mean": -2.29, "tensor": [[-2.69, 0, 0], [0, -2.69, 0], [0, 0, -1.49]]}, {"site": "F", "mean": -1.72, "tensor": [[-1.36, 0, 0], [0, -1.42, 0], [0, 0, -2.38]]}]}, "structure": {"cell": {"a": 4.242, "c": 9.36}, "sites": [["Ba", "1a", 0, 0, 0], ["Ba", "1b", 0.5, 0.5, 0.3331], ["Cu", "2c", 0.5, 0, 0.7016], ["Te", "1a", 0, 0, 0.5314], ["S", "1b", 0.5, 0.5, 0.8347], ["F", "2c", 0.5, 0, 0.1684]], "relaxed_in": "r²SCAN", "starting_structure": "a calculated one from the Open Quantum Materials Database"}, "ground_state": {"method": "r²SCAN", "program": "dft", "energy_above_hull_meV_per_atom": 20, "magnetic_order": "none"}, "notes_on_the_results": {"notes": ["The structure's stability wasn't tested in HSE06. In r²SCAN a vibration at Γ is imaginary, at 31i cm⁻¹."]}, "run_times": {"this_property": ["HSE06 single point (8 atoms, 32 k-points): 11 s on 16 vCPUs (AMD EPYC).", "HSE06 DFPT permittivity and Born charges with their ground state (8 atoms, 32 k-points, 128-point k-mesh for the field's response in a reduced basis, 600-point k-mesh for the sum of the electric susceptibility, 18-point k-mesh for the exact exchange in that response): 9.0 min on 32 vCPUs (AMD EPYC).", "Together these used 4.8 vCPU-hours."]}}